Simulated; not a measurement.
{"material": "amorphous Ge₈Sb₂Te₁₁", "nominal_atomic_percent": {"Ge": 38.1, "Sb": 9.52, "Te": 52.38}, "how_its_cells_were_made": "A learned potential (a NEP) cooled 6 melts of about 102 atoms (starting temperature 1200 K) at 0.7 to 6.3 K/ps, under 0.3 GPa, and another, PET-MAD, annealed them. VASP, in r²SCAN+rVV10 without spin, then relaxed each glass's atoms and volume at 0 K. The melts were cooled under a load, which was chosen to bring six trial glasses near their measured densities. So fast a quench leaves more disorder than a real glass has, and the composition may really crystallise or unmix.", "cell": "Number 1 of 6. One cell's values scatter about the glass's.", "atoms_in_the_cell": {"Ge": 39, "Sb": 10, "Te": 54}, "structure": {"method": "A learned potential's quench, last relaxed in r²SCAN+rVV10 by our DFT code.", "cubic_cell_side_angstrom": 14.773, "positions_angstrom": {"Ge": [[8.14, 4.32, 3.72], [13.65, 9.11, 11.8], [5.89, 1.31, 3.41], [1.26, 8.03, 9.24], [8.54, 8.92, 0.69], [6.77, 14.56, 8.86], [6.63, 7.98, 14.05], [11.28, 8.49, 3.05], [12.55, 8.76, 7.7], [5.04, 11.16, 5.66], [5.39, 8.16, 10.46], [10.65, 12.31, 0.77], [3.59, 7.1, 9.05], [7.84, 10.15, 2.74], [11.67, 4.44, 1.77], [0.31, 4.12, 1.01], [11.53, 3.19, 8.98], [3.52, 13.1, 2.16], [2.79, 8.76, 13.58], [13.18, 3.46, 12.88], [9.48, 0.65, 2.32], [14.23, 4.59, 10.78], [3.93, 8.35, 2.18], [2.08, 12.84, 7.47], [9.74, 13.78, 9.68], [1.32, 12.02, 11.55], [0.74, 8.87, 5.2], [12.5, 6.2, 7.2], [4.86, 12.1, 12.28], [6.72, 8.0, 7.24], [3.23, 0.99, 7.7], [14.24, 12.19, 3.14], [9.08, 7.45, 10.94], [0.89, 3.88, 8.53], [4.2, 0.68, 11.12], [8.98, 8.4, 6.2], [5.41, 3.89, 0.66], [13.38, 0.87, 1.0], [14.12, 9.7, 9.43]], "Sb": [[0.0, 12.24, 9.23], [1.56, 0.99, 4.26], [9.86, 10.34, 4.51], [6.51, 12.39, 2.17], [0.06, 8.15, 1.58], [7.02, 3.76, 11.55], [9.8, 10.31, 13.51], [13.76, 0.4, 8.39], [8.78, 12.09, 7.69], [8.7, 1.37, 6.45]], "Te": [[13.35, 6.98, 3.75], [0.57, 6.95, 11.72], [7.56, 9.67, 11.82], [1.59, 10.27, 2.92], [8.44, 5.75, 13.1], [11.52, 13.8, 13.39], [11.79, 13.98, 2.7], [0.85, 13.94, 1.62], [14.66, 10.9, 13.42], [7.66, 2.78, 1.41], [10.26, 2.53, 4.3], [4.74, 0.24, 0.65], [4.68, 3.15, 13.03], [13.79, 2.82, 2.92], [0.71, 2.41, 13.85], [8.61, 1.63, 12.52], [9.72, 6.83, 1.71], [4.45, 6.8, 6.54], [12.33, 1.47, 10.8], [4.83, 10.07, 0.24], [13.3, 10.38, 5.79], [3.42, 2.69, 1.93], [7.1, 6.34, 9.26], [2.36, 3.1, 6.21], [1.49, 1.37, 9.82], [9.02, 3.32, 8.47], [11.42, 12.14, 11.14], [6.15, 10.43, 8.13], [11.49, 8.07, 12.81], [3.19, 10.13, 11.26], [10.07, 9.54, 8.46], [3.1, 4.74, 10.0], [5.87, 6.27, 1.62], [8.15, 13.29, 0.1], [10.03, 6.16, 5.67], [0.03, 13.79, 5.72], [11.05, 14.04, 7.26], [4.48, 13.14, 9.6], [3.97, 14.27, 4.65], [2.18, 5.51, 2.09], [0.53, 6.48, 7.25], [13.09, 2.84, 6.92], [2.74, 13.67, 13.08], [5.4, 2.15, 8.92], [6.42, 3.06, 5.5], [6.92, 14.43, 11.57], [11.12, 2.65, 14.56], [7.82, 14.07, 4.11], [2.68, 10.3, 6.76], [4.6, 6.82, 12.66], [11.87, 5.66, 9.9], [13.33, 5.76, 14.75], [12.6, 10.03, 1.32], [5.88, 8.95, 4.08]]}}, "density": {"method": "The volume that VASP's r²SCAN+rVV10 gave after the learned potential's quench.", "known_error": "It was about 4% under the measured density in 32 chalcogenide glasses and films.", "g_per_cm3": 5.64}, "thermal_conductivity": {"method": "Calculated by the harmonic theory of Allen and Feldman, in r²SCAN+rVV10 without spin, by our plane-wave PAW DFT code. That relaxed the cell's atoms again at its volume, to 0.003 eV/Å, and found its force constants by perturbation theory, at 300 eV and Γ. They were interpolated to 4×4×4 wavevectors. The long-ranged forces of the Born charges are left out in this cell, where the filled and empty levels at that k-point, which may be a defect's, lie within 0.5 eV, and the levels there are smeared by 0.05 eV. A mode's diffusivity sums its couplings to the others by the heat flux, and we gave that sum's delta function a Gaussian's standard deviation of 0.29 meV, which is four spacings of the lower half of the modes. The modes have Bose–Einstein statistics, and the structure is frozen at every temperature. Anharmonicity, the long free paths of sound waves, any electrons' heat and a film's interfaces are left out.", "known_error": "It usually reads low, and it failed its check on changes. For about 35 chalcogenide glasses and films at room temperature, it gave a median of about 0.75 of the measured value, and 0.6 to 1.15 for eight in ten. Most bulk selenides read about 0.7, as did Ge₂Sb₂Te₅, the best-measured film, while one laboratory's films and two Te-rich glasses mostly read high. It followed the changes among bulk Ge–Ga–Se glasses, but among like tellurides it did worse than assuming none. Other temperatures are unchecked, and many such glasses soften or crystallise below 600 K.", "at_300_k_w_per_m_k": 0.178, "along_x_y_and_z_at_300_k_w_per_m_k": [0.198, 0.178, 0.159], "by_temperature_w_per_m_k": {"100 K": 0.166, "150 K": 0.173, "200 K": 0.176, "250 K": 0.177, "300 K": 0.178, "400 K": 0.179, "500 K": 0.179, "600 K": 0.18}}, "notes_on_the_results": {"remarks": ["3 of the 6 melts showed Bragg peaks at first, and ended amorphous only when cooled again, faster."]}, "run_times": ["r²SCAN+rVV10 relaxation, perturbation theory and Allen–Feldman sums in our DFT code (103 atoms): 3,132 s on 16 vCPUs (AMD EPYC)."]}